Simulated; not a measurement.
{"formula": "La6MgGe2Se14", "space_group": "P3", "property": "band gap under pressure", "method": {"name": "r²SCAN+rVV10, from cells of slightly less and more volume with the shape and atoms relaxed, at 0 K", "program": "dft", "known_error": "In our tests of r²SCAN on nine mostly stiff crystals without moments, the gap's dE/d ln V was on average 1.0 eV from the measured one and its dE/dP 7 meV per GPa, though a soft crystal's error per GPa can be many times that."}, "notes": ["The remaining notes are on the crystal's structure and ground state.", "The gap in r²SCAN+rVV10 is typically 20 to 30% too narrow, by our tests."], "values": {"gap_slope_with_pressure_meV_per_GPa": -36.2, "gap_slope_with_log_volume_eV": 2.07, "least_direct_gap_slope_with_log_volume_eV": 1.29, "hydrostatic_bulk_modulus_GPa": 57.3}, "structure": {"cell": {"a": 10.759, "c": 6.089}, "sites": [["La", "3d", 0.1294, 0.3574, 0], ["La", "3d", 0.3571, 0.2267, 0.4944], ["Mg", "1a", 0, 0, 0.7634], ["Ge", "1b", "1/3", "2/3", 0.4156], ["Ge", "1c", "2/3", "1/3", 0.9076], ["Se", "1b", "1/3", "2/3", 0.7956], ["Se", "1c", "2/3", "1/3", 0.2884], ["Se", "3d", 0.0915, 0.2482, 0.524], ["Se", "3d", 0.1016, 0.5823, 0.2638], ["Se", "3d", 0.2481, 0.159, 0.0045], ["Se", "3d", 0.5199, 0.1012, 0.758]], "relaxed_in": "r²SCAN+rVV10", "starting_structure": "a guess, made by putting other elements into another crystal's structure, and relaxing or resizing it with learned potentials"}, "ground_state": {"method": "r²SCAN+rVV10", "program": "dft", "energy_above_hull_meV_per_atom": 0, "band_gap_eV": 1.65, "magnetic_order": "none"}, "notes_on_the_results": {"notes": ["With 2% less and more volume (steps of 0.02 in ln V), and the shape and atoms relaxed, the pressure changes by +1.19 and −1.10 GPa, which is a bulk modulus of 57.3 GPa. Each 1% of volume changes a by 0.34% and c by 0.32%.", "The r²SCAN+rVV10 gap changes by −43 meV when squeezed and by +40 meV when stretched, so dE/d ln V is 2.07 eV and dE/dP is −36.2 meV per GPa.", "The least direct gap changes by −27 meV when squeezed and by +25 meV when stretched, so its dE/d ln V is 1.29 eV and its dE/dP is −22.4 meV per GPa."]}, "run_times": {"this_property": ["r²SCAN+rVV10 relaxation in a fixed cell, 7 runs (23 atoms, 72 k-points): from 31 s (3 steps) to 2.1 min (5 steps) on 16 vCPUs, summing to 7.2 min.", "r²SCAN+rVV10 single point with band energies, 3 runs (23 atoms, 18 k-points, bands at 29 k-points): 20 to 23 s each on 16 vCPUs (AMD EPYC), summing to 65 s.", "Together these used 2.2 vCPU-hours."]}}